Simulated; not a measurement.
{"formula": "C15H10Br2N2O2", "space_group": "P-1", "property": "orbital make-up of the electronic states", "method": {"name": "r²SCAN+rVV10, with Löwdin's projections of the states", "program": "our DFT code", "known_error": "In our tests on 61 crystals, our DFT code and VASP agreed within 0.05 eV on a centre and 1 point on a share nine times in ten, but another choice of orbitals often changes a share by 10 to 60% of itself, and typically moves a centre by 0.1 eV, or by 0.3 for an early metal's d and 0.7 for a metal's p."}, "notes": ["Our DFT code projects the states on free atoms' orbitals, made orthogonal by Löwdin's method, and our own script averages over energy, so counts and shares are approximate.", "A shell's centre is the mean energy of the middle 80% of its filled states, over all its element's atoms, and its marks are the means around their 10% and 90% points. Its count includes its share of the bonds, so a formally empty shell has one too.", "Energies are from the valence-band top, and states are counted down to −12 eV. A shell may have gaps between its marks, so its centre is a mean and needn't be a level. Weight in a distant band can pull a mark far out, and the centre too.", "The shares of the highest filled and the lowest empty state are means over any states that are degenerate with them. Those within 0.3 eV can differ, since a flatter band nearby can outweigh that state.", "The rest of the states lies in shells that aren't named, such as most elements' outer s, or in no orbital, as between the atoms.", "These states are calculated without spin–orbit coupling, which would split Br 4p.", "The remaining notes are on the crystal's structure and ground state.", "In a crystal of molecules, the gap in r²SCAN+rVV10 was typically 35 to 45% narrower than by G₀W₀ in our tests."], "caution": "Some of these results are doubtful; see the notes after them.", "values": {"filled_shells": {"C 2p": {"electrons_per_atom": 2.6, "centre_eV": -5.86, "lower_mark_eV": -9.7, "upper_mark_eV": -2.1}, "H 1s": {"electrons_per_atom": 0.6, "centre_eV": -5.97, "lower_mark_eV": -9.6, "upper_mark_eV": -4.1}, "O 2p": {"electrons_per_atom": 4.3, "centre_eV": -5.66, "lower_mark_eV": -10.3, "upper_mark_eV": -2.0}, "N 2p": {"electrons_per_atom": 3.4, "centre_eV": -4.11, "lower_mark_eV": -9.1, "upper_mark_eV": -1.5}, "Br 4p": {"electrons_per_atom": 5.0, "centre_eV": -3.35, "lower_mark_eV": -6.4, "upper_mark_eV": -1.8}}, "shares_within_0.3_eV_of_the_valence_band_top_percent": {"C 2p": 64, "O 2p": 32, "N 2p": 1, "the rest": 2}, "shares_within_0.3_eV_of_the_conduction_band_bottom_percent": {"C 2p": 71, "N 2p": 21, "Br 4p": 2, "O 2p": 1, "the rest": 4}, "shares_of_the_highest_filled_state_percent": {"C 2p": 63, "O 2p": 33, "N 2p": 1, "H 1s": 1, "the rest": 2}, "shares_of_the_lowest_empty_state_percent": {"C 2p": 66, "N 2p": 25, "Br 4p": 3, "the rest": 4}}, "structure": {"cell": {"a": 6.919, "b": 9.922, "c": 10.601, "alpha": 83.06, "beta": 77.84, "gamma": 78.03}, "sites": [["C", "2i", 0.0509, 0.3393, 0.1589], ["C", "2i", 0.1609, 0.596, 0.7847], ["C", "2i", 0.1447, 0.1809, 0.0114], ["C", "2i", 0.1622, 0.1793, 0.7754], ["C", "2i", 0.1705, 0.1142, 0.1281], ["C", "2i", 0.195, 0.1136, 0.8962], ["C", "2i", 0.2158, 0.1005, 0.6714], ["C", "2i", 0.2092, 0.4209, 0.1644], ["C", "2i", 0.2537, 0.9725, 0.1426], ["C", "2i", 0.2808, 0.9696, 0.9046], ["C", "2i", 0.2826, 0.9006, 0.262], ["C", "2i", 0.3035, 0.9598, 0.6867], ["C", "2i", 0.3102, 0.8987, 0.0287], ["C", "2i", 0.365, 0.7626, 0.2616], ["C", "2i", 0.418, 0.697, 0.1457], ["H", "2i", 0.0943, 0.2878, 0.7664], ["H", "2i", 0.1725, 0.5838, 0.6823], ["H", "2i", 0.181, 0.519, 0.1065], ["H", "2i", 0.1966, 0.494, 0.835], ["H", "2i", 0.2017, 0.4412, 0.2646], ["H", "2i", 0.2656, 0.6603, 0.796], ["H", "2i", 0.2402, 0.9539, 0.3498], ["H", "2i", 0.3467, 0.8978, 0.6039], ["H", "2i", 0.3586, 0.3629, 0.1266], ["H", "2i", 0.4841, 0.5878, 0.1461], ["O", "2i", 0.0616, 0.3159, 0.0231], ["O", "2i", 0.1017, 0.2013, 0.2236], ["N", "2i", 0.3348, 0.8972, 0.7994], ["N", "2i", 0.3903, 0.7631, 0.0336], ["Br", "2i", 0.1679, 0.1754, 0.5058], ["Br", "2i", 0.4114, 0.6562, 0.4168]], "relaxed_in": "r²SCAN+rVV10", "starting_structure": "a measured one from the Crystallography Open Database"}, "ground_state": {"method": "r²SCAN+rVV10", "program": "our DFT code", "energy_above_hull_meV_per_atom": 321, "magnetic_order": "none"}, "notes_on_the_results": {"notes": ["What a shell has below the lowest energy that is counted, as in the 2s bands of N, O and F, is left out, so its count can be short. That limit may run through a band here, so the marks and centres of O 2p may depend on it."]}, "run_times": {"this_property": ["Our DFT code, r²SCAN+rVV10 single point with density of states (62 atoms, 36 k-points, 324-point k-mesh for the density of states): 3.7 min on 16 vCPUs (AMD EPYC)."]}}